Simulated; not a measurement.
{"formula": "LiZnSb", "space_group": "P6_3mc", "property": "relaxed structure and formation energy", "method": {"name": "r²SCAN", "program": "dft", "known_error": "On compounds other than oxides and halides in our tests, it missed measured formation enthalpies by 0.06 eV per atom and volumes by 1.6% on average. Its competing phases and elements may have used one too. Put on one zero, their energies agreed within 0.13 meV per atom in nine of ten, but about one magnetic run in fifty ended in another state."}, "notes": ["A learned potential took the relaxation's first steps, and DFT finished it. No distortion of lower symmetry was looked for, except any that an order of spins or orbitals brings, so the crystal may be unstable against one.", "The values with spin–orbit coupling rest on a further run, with no atom moved. All the others leave it out.", "The hull is built from a list of measured and predicted phases of these elements, in the same method. Most of those were relaxed by a learned potential and then loosely by DFT, which in a few left the potential's cell as it was.", "The formation energy is relative to bcc Li, hcp Zn and rhombohedral Sb.", "With spin–orbit coupling a gap in r²SCAN is usually too narrow, so it needn't be nearer the real one than the gap without."], "caution": "Some of these results are doubtful; see the notes after them.", "structure": {"cell": {"a": 4.42, "c": 7.171}, "sites": [["Li", "2a", 0, 0, 0], ["Zn", "2b", "1/3", "2/3", 0.167], ["Sb", "2b", "1/3", "2/3", 0.7844]], "relaxed_in": "r²SCAN", "before_relaxation": {"source": "a calculated one from the Materials Project", "space_group": "P6_3mc", "cell": {"a": 4.423, "c": 7.165}, "sites": [["Li", "2a", 0, 0, 0], ["Zn", "2b", "1/3", "2/3", 0.1647], ["Sb", "2b", "1/3", "2/3", 0.7823]]}}, "values": {"formation_energy_eV_per_atom": -0.452, "energy_above_hull_meV_per_atom": 0, "cohesive_energy_eV_per_atom": 2.32, "band_gap_eV": 0.81, "gap_is_direct": true, "least_direct_gap_eV": 0.81, "density_g_per_cm3": 5.31, "volume_Å3_per_atom": 20.22, "magnetic_order": "none", "formation_energy_with_spin_orbit_eV_per_atom": -0.451, "band_gap_with_spin_orbit_eV": 0.62, "least_direct_gap_with_spin_orbit_eV": 0.63, "dimensions_of_bonding": 3, "is_polar": true, "nearest_neighbours_Å": {"Zn–Sb": 2.69, "Li–Zn": 2.82}, "neighbours": {"Li": "3 Zn at 2.82 Å and 6 Sb (3 at 2.98 and 3 at 3.27 Å)", "Zn": "4 Sb (3 at 2.69 and 1 at 2.74 Å) and 3 Li at 2.82 Å", "Sb": "4 Zn (3 at 2.69 and 1 at 2.74 Å) and 6 Li (3 at 2.98 and 3 at 3.27 Å)"}, "shortest_distances_of_other_pairs_Å": {"Li–Li": 3.59}, "lowest_mixture_of_other_formulas": [{"formula": "Li4Zn5Sb5", "space_group": "R3m", "share_of_atoms": 0.851, "formation_energy_eV_per_atom": -0.374, "structure_is_by_analogy": true}, {"formula": "Li3Sb", "space_group": "P6_3/mmc", "share_of_atoms": 0.117, "formation_energy_eV_per_atom": -0.742, "structure_is_from": "the Materials Project"}, {"formula": "LiZn13", "space_group": "Fm-3c", "share_of_atoms": 0.032, "formation_energy_eV_per_atom": -0.066, "structure_is_from": "the Materials Project"}], "energy_above_that_mixture_meV_per_atom": -45}, "measured": ["Measured: density 5.222 g/cm³ (GaGeLi type)."], "notes_on_the_results": {"notes": ["Another structure of this formula, one from Alexandria in space group F-43m, lies 3 meV per atom below the crystal, which counts as a tie, and has nearly the same volume.", "The relaxed crystal is itself among the listed phases, one from the Materials Project, and the Materials Project or the COD lists a sample in its space group.", "No moments survive from a start with parallel spins.", "The band gap is direct, at Γ.", "Without spin–orbit coupling, a narrow gap in r²SCAN of a compound of Sb, Te, Hg or Tl can be too wide as well as too narrow."]}, "run_times": {"relaxation_and_ground_state": ["r²SCAN single point, 4 runs (6 atoms): from 5 s (486 k-points) to 18 s (100 k-points, spin-polarised) on 4 vCPUs, summing to 37 s.", "r²SCAN relaxation (6 atoms, 196 k-points, 6 steps): 7 s on 4 vCPUs (Intel Xeon 6975P-C).", "r²SCAN single point with band energies, 4 runs (6 atoms, 245 k-points): from 6 s (bands at 12 k-points) to 9 s (bands at 14 k-points) on 4 vCPUs (Intel Xeon), summing to 28 s.", "r²SCAN+SOC single point with band energies, 2 runs (6 atoms, 144 k-points): 9 s (bands at 10 k-points) and 11 s (with a search for the band edges over many further k-points) on 4 vCPUs (AMD EPYC 9R45).", "Together these used 6.1 vCPU-minutes."]}}